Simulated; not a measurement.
{"formula": "Tl3Cu2Br2Cl5", "space_group": "I4/mmm", "property": "plasma frequency and Fermi velocity", "method": {"name": "r²SCAN+U+rVV10 (U = 3 eV on Cu)", "program": "The DFT code and BoltzTraP2 26.3.1", "known_error": "In our tests on 28 metals, its plasma frequencies missed the measured ones by 13% in the median and were mostly too high, most of all in the magnets Fe and FeSn, at 1.7 and 2.6 times the measured."}, "notes": ["BoltzTraP2 interpolated the bands from 198 irreducible k-points. The sums over the Fermi surface are at 300 K, without spin–orbit coupling. The plasma frequency is Drude's, unscreened. All electrons are taken to have one mean free path λ, which isn't calculated. Correlations that make electrons heavier are left out.", "These figures depend on the U, and this method can leave a real Mott insulator metallic.", "These are the figures of the magnetic order that is given, and can change much with that order.", "The remaining notes are on the crystal's structure and ground state.", "r²SCAN+U+rVV10 can choose the wrong magnetic order, or give one to a crystal that really has none."], "caution": "Some of these results are doubtful; see the notes after them.", "values": {"plasma_frequency_eV": 1.75, "rms_fermi_velocity_1e5_m_per_s": 4.26, "resistivity_times_mean_free_path_1e-16_ohm_m2": 73.9, "lowest_plasma_frequency_eV": 0.09, "highest_plasma_frequency_eV": 2.14, "resistivity_times_mean_free_path_along_best_axis_1e-16_ohm_m2": 49.3, "resistivity_times_mean_free_path_along_worst_axis_1e-16_ohm_m2": null}, "structure": {"cell": {"a": 4.878, "c": 25.089}, "sites": [["Tl", "2a", 0, 0, 0], ["Tl", "4e", 0, 0, 0.1766], ["Cu", "4e", 0, 0, 0.4054], ["Br", "4e", 0, 0, 0.3068], ["Cl", "2b", 0, 0, 0.5], ["Cl", "8g", 0, 0.5, 0.0927]], "relaxed_in": "r²SCAN+U+rVV10 (U = 3 eV on Cu)", "starting_structure": "a calculated one from the Alexandria database"}, "ground_state": {"method": "r²SCAN+U+rVV10", "program": "dft", "energy_above_hull_meV_per_atom": 26, "magnetic_order": "antiferromagnetic"}, "notes_on_the_results": {"notes": ["The plasma frequency is 2.14 eV in the ab plane and 0.09 along c, with a root mean square of 1.75. On their own k-mesh, these sums have 0.16 states per eV and atom at the Fermi level.", "The resistivity times λ is 49.3 × 10⁻¹⁶ Ω m² in the ab plane and 21000 along c, with a harmonic mean of 73.9. A product of over 999 isn't given as a value, since it is only rough, and the k-mesh's noise can make it far too low.", "A plasma frequency under 0.2 eV may be mostly the k-mesh's noise.", "The remaining notes are on the crystal's structure and ground state.", "The crystal comes out as a metal with its U, which suits insulators: a U favours moments, and an order of charges or orbitals that would open a gap can be missed."]}, "run_times": {"this_property": ["r²SCAN+U+rVV10 single point with band energies, 5 runs (12 atoms, 288 k-points, spin-polarised): from 20 s (bands at 35 k-points) to 1.9 min (bands at 320 k-points) on 16 vCPUs, summing to 5.3 min.", "BoltzTraP2, band interpolation and Boltzmann transport, 3 runs (12 atoms, 8 bands): from 3 s (35 irreducible k-points) to 4 s (198 irreducible k-points) on 4 vCPUs (AMD EPYC), summing to 10 s.", "Together these used 86 vCPU-minutes."]}}